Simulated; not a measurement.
{"material": "amorphous SiO₂/largely crystalline HfO₂ with an oxide layer of Rb", "family": "dipole layers between amorphous silica and largely crystalline hafnia", "design": {"dopant": "Rb", "codopant": null, "share": 50}, "added_cations_1e14_per_cm2": {"Rb": 7.26}, "method": "Learned potentials made this structure. NEP89 quenched the two films, and PET-MAD relaxed them, and then, with every mass set to 25 u, melted the middle of the stack at 5000 K, held it at 3200 K for 4.5 ps, cooled it to 1400 K in 9 ps and then to 100 K, and relaxed it. r²SCAN at 500 eV (PAW, Γ point, dipole correction) then relaxed it for up to 12 steps, towards 0.12 eV/Å. Atoms tagged 0 stayed where the potentials put them, and those tagged 2 moved as one body. The undoped stacks' and crystalline oxides' values were calculated beforehand in the DFT code, with the same PAW files. A threshold shift is the vacuum step of a blank, which is the same stack with a layer of HfO₂, less this stack's.", "check_against_measurements": "This method missed its check: for six elements, differences between mean shifts were 0.32 V off, where 0.25 was allowed and predicting no change gives 0.44. That supports a large change's direction, and not its size. The other quantities are unchecked. No measured shift was compared for Rb.", "limits": "There is no silicon channel, gate metal or fixed charge, and the layer was put at the interface by hand. The potentials have no explicit long-range electrostatics. PET-MAD's energies favour large dipoles more than r²SCAN's do, so it probably exaggerates differences between layers. The slab's free faces can set its gap. The melt's height is fixed by an assumed volume for each oxide, which the added thickness mostly repeats.", "note": "This is one small glass. Its step scatters from glass to glass by 0.6 to 1.2 V, depending on the layer, so only the mean of many is a prediction. A state's shares are as the DFT code divides it among the atoms, and another division would give other shares.", "zero_of_the_shifts": "The blank only adds HfO₂ to HfO₂, which should shift nothing, yet its vacuum step lies 0.26 ± 0.05 V from that of the stack with no layer, for an unknown cause. So the zero of these shifts is unsure by about that much, and those from the blank were mostly more negative than the measured ones.", "threshold_shift_of_all_cells_V": {"mean": -2.166, "standard_error": 0.126, "cells": 112, "mean_from_the_stack_with_no_layer": -1.906}, "r2SCAN": {"vacuum_step_hafnia_less_silica_eV": -0.651, "slab_gap_eV": 3.751, "highest_filled_state_shares": {"O": 0.93, "Si": 0.05, "Hf": 0.0, "Rb": 0.02}, "lowest_empty_state_shares": {"O": 0.53, "Si": 0.04, "Hf": 0.28, "Rb": 0.15}, "threshold_shift_V": -1.19, "largest_force_left_eV_per_angstrom": 0.072, "dopants": {"Rb": {"effective_coordination_number": 4.69, "oxygen_bond_angstrom": 2.87, "share_of_its_oxygens_on_Si": 0.67, "share_of_its_oxygens_on_Hf": 0.47}}, "Si_O_Si_bridges": 43, "oxygens_on_one_Si": 10, "O_O_bonds": 0}, "structure_from_the_learned_potentials": {"cell_angstrom": [10.5, 10.5, 30.0], "elements": "O Si O Si O O Si Si O Si O Si O O O O Si O O O O Si Si O O O Si O O O O O Si O O O O Si O O O O Si O O Si Si Si O O O Si O O Si O O O O O O Si Si O O O O O Si Si Si Si O Hf O O Hf O O O Hf Hf O O O Hf O Hf O Hf O O Hf O O O O Hf O O O O O Hf Hf O O Hf Hf O O Hf Hf O Hf O O Hf O O O O O O O O Hf O Hf O Hf O O O O O O Hf O O O Hf Hf Hf Rb Rb Rb Rb Rb O O Rb O Rb Rb O", "tags": "001110000111110001010111100110010101011101101011111100110110000000000011112222222112121111212222121111112121222222222121111222211122121211112111111111111111", "positions_angstrom": [[10.264, 2.8, 5.624], [2.263, 7.018, 7.168], [6.666, 10.169, 10.749], [8.189, 6.177, 17.049], [4.226, 8.724, 10.321], [3.798, 2.827, 8.413], [10.419, 5.594, 7.663], [8.931, 3.667, 6.132], [3.517, 6.931, 6.165], [5.465, 9.149, 11.374], [6.237, 1.977, 9.499], [4.719, 2.525, 9.762], [0.612, 6.444, 13.145], [4.639, 10.216, 12.349], [2.628, 7.058, 8.748], [5.298, 7.05, 7.989], [6.586, 6.3, 8.581], [0.04, 8.944, 12.647], [7.691, 7.498, 8.646], [1.739, 7.7, 11.028], [1.378, 5.684, 6.985], [0.568, 10.469, 12.755], [3.431, 0.722, 12.014], [9.114, 2.727, 10.211], [0.201, 0.886, 10.357], [4.754, 1.205, 6.472], [3.985, 2.627, 6.808], [8.508, 0.493, 8.837], [1.102, 0.428, 14.251], [5.816, 10.239, 8.442], [1.142, 0.468, 6.254], [3.379, 1.631, 13.38], [9.658, 3.0, 8.694], [3.792, 1.531, 10.664], [2.437, 2.69, 6.26], [2.204, 2.733, 15.417], [10.167, 6.987, 8.44], [0.406, 7.438, 11.957], [4.751, 3.905, 10.531], [7.26, 4.87, 16.667], [7.506, 3.908, 5.346], [6.162, 8.052, 12.213], [6.915, 0.474, 9.364], [3.308, 9.922, 7.564], [0.592, 3.072, 12.005], [5.055, 7.336, 6.402], [10.052, 10.384, 9.309], [9.122, 7.535, 9.543], [6.422, 5.8, 10.094], [9.718, 0.945, 12.551], [9.462, 9.043, 9.914], [5.286, 5.322, 11.186], [1.452, 8.335, 6.66], [1.031, 9.946, 8.66], [3.162, 7.493, 10.253], [1.972, 0.037, 11.914], [5.306, 8.948, 6.178], [3.926, 6.245, 10.953], [5.744, 5.065, 12.649], [5.923, 6.235, 5.536], [10.247, 4.506, 8.846], [1.723, 9.815, 7.239], [6.281, 4.722, 6.107], [6.855, 5.044, 7.597], [4.933, 3.802, 6.179], [8.547, 2.899, 7.515], [9.44, 5.187, 6.442], [0.447, 2.175, 8.109], [0.943, 2.064, 6.539], [4.836, 10.209, 7.136], [2.442, 1.31, 14.673], [10.133, 2.052, 11.341], [7.642, 0.501, 21.08], [6.668, 3.329, 17.753], [0.57, 6.436, 24.591], [0.565, 8.877, 24.652], [9.319, 2.489, 24.229], [2.315, 6.485, 22.632], [4.065, 6.434, 24.589], [2.316, 1.237, 22.648], [2.316, 7.731, 24.221], [2.472, 1.848, 17.308], [9.368, 6.292, 16.002], [9.316, 9.21, 22.839], [5.722, 2.574, 19.611], [5.818, 2.489, 24.23], [8.416, 2.83, 18.895], [5.826, 0.799, 20.362], [8.81, 5.949, 18.57], [2.111, 1.244, 20.561], [5.813, 6.489, 22.631], [2.7, 2.642, 19.203], [0.569, 5.072, 23.114], [2.316, 3.955, 22.832], [7.567, 8.878, 24.654], [0.567, 3.634, 24.648], [7.606, 5.242, 21.058], [9.316, 7.733, 24.222], [0.515, 2.477, 20.802], [9.465, 8.356, 19.833], [0.45, 2.036, 17.159], [6.374, 10.211, 18.749], [7.559, 1.94, 16.567], [9.137, 6.449, 20.462], [4.067, 10.324, 23.13], [4.043, 5.03, 21.001], [9.319, 6.485, 22.635], [9.19, 1.32, 17.548], [7.568, 10.325, 23.132], [5.818, 3.96, 22.835], [7.568, 1.192, 24.607], [2.317, 2.487, 24.23], [0.567, 10.324, 23.131], [9.32, 3.955, 22.83], [7.57, 5.072, 23.111], [0.57, 1.19, 24.607], [4.065, 8.876, 24.65], [7.814, 8.858, 18.622], [4.068, 1.19, 24.605], [3.084, 0.462, 15.934], [0.501, 5.701, 20.818], [7.152, 7.725, 20.142], [3.973, 0.287, 20.938], [5.818, 9.214, 22.842], [7.57, 3.634, 24.645], [5.817, 1.241, 22.648], [5.816, 7.732, 24.221], [2.021, 0.278, 18.613], [5.796, 6.361, 20.509], [5.818, 5.136, 18.889], [4.066, 5.071, 23.113], [2.316, 9.21, 22.839], [9.586, 0.641, 19.404], [9.318, 1.236, 22.649], [4.56, 3.132, 17.317], [7.565, 6.437, 24.585], [1.612, 7.91, 19.091], [0.454, 9.491, 19.146], [0.863, 10.207, 20.988], [2.822, 5.484, 18.697], [4.066, 3.632, 24.646], [9.144, 2.024, 20.682], [2.446, 6.58, 20.322], [4.118, 4.08, 19.147], [4.241, 4.616, 14.718], [10.417, 4.143, 14.341], [4.079, 8.769, 17.767], [0.476, 4.686, 17.839], [0.643, 8.156, 15.407], [9.444, 9.74, 17.453], [9.598, 6.895, 10.994], [2.004, 4.43, 10.362], [4.206, 7.548, 20.285], [7.022, 0.613, 13.664], [7.855, 6.537, 13.408], [7.294, 7.578, 17.217]]}, "structure_after_r2SCAN": {"cell_angstrom": [10.5, 10.5, 30.0], "elements": "O Si O Si O O Si Si O Si O Si O O O O Si O O O O Si Si O O O Si O O O O O Si O O O O Si O O O O Si O O Si Si Si O O O Si O O Si O O O O O O Si Si O O O O O Si Si Si Si O Hf O O Hf O O O Hf Hf O O O Hf O Hf O Hf O O Hf O O O O Hf O O O O O Hf Hf O O Hf Hf O O Hf Hf O Hf O O Hf O O O O O O O O Hf O Hf O Hf O O O O O O Hf O O O Hf Hf Hf Rb Rb Rb Rb Rb O O Rb O Rb Rb O", "tags": "001110000111110001010111100110010101011101101011111100110110000000000011112222222112121111212222121111112121222222222121111222211122121211112111111111111111", "positions_angstrom": [[10.264, 2.8, 5.624], [2.263, 7.018, 7.168], [6.62, 10.085, 10.769], [7.769, 6.101, 17.119], [4.163, 8.716, 10.369], [3.798, 2.827, 8.413], [10.419, 5.594, 7.663], [8.931, 3.667, 6.132], [3.517, 6.931, 6.165], [5.375, 9.163, 11.436], [6.153, 1.923, 9.61], [4.636, 2.509, 9.807], [0.521, 6.317, 13.136], [4.561, 10.285, 12.352], [2.628, 7.058, 8.748], [5.298, 7.05, 7.989], [6.586, 6.3, 8.581], [-0.038, 8.827, 12.67], [7.691, 7.498, 8.646], [1.682, 7.618, 11.043], [1.378, 5.684, 6.985], [0.451, 10.366, 12.754], [3.296, 0.732, 12.067], [9.097, 2.733, 10.208], [0.213, 0.925, 10.323], [4.754, 1.205, 6.472], [3.985, 2.627, 6.808], [8.475, 0.477, 8.901], [0.9, 0.329, 14.262], [5.816, 10.239, 8.442], [1.142, 0.468, 6.254], [3.173, 1.572, 13.475], [9.658, 3.0, 8.694], [3.636, 1.598, 10.736], [2.437, 2.69, 6.26], [1.883, 2.643, 15.476], [10.167, 6.987, 8.44], [0.345, 7.345, 11.97], [4.692, 3.91, 10.526], [6.827, 4.793, 16.775], [7.506, 3.908, 5.346], [6.039, 8.128, 12.383], [6.877, 0.446, 9.422], [3.308, 9.922, 7.564], [0.443, 2.963, 12.165], [5.055, 7.336, 6.402], [10.052, 10.382, 9.323], [9.12, 7.53, 9.54], [6.39, 5.812, 10.098], [9.585, 0.784, 12.447], [9.492, 9.027, 9.932], [5.247, 5.307, 11.179], [1.452, 8.335, 6.66], [1.031, 9.946, 8.66], [3.114, 7.472, 10.27], [1.872, -0.035, 11.942], [5.306, 8.948, 6.178], [3.899, 6.236, 10.952], [5.691, 5.051, 12.647], [5.923, 6.235, 5.536], [10.247, 4.506, 8.846], [1.723, 9.815, 7.239], [6.281, 4.722, 6.107], [6.855, 5.044, 7.597], [4.933, 3.802, 6.179], [8.547, 2.899, 7.515], [9.44, 5.187, 6.442], [0.447, 2.175, 8.109], [0.943, 2.064, 6.539], [4.836, 10.209, 7.136], [2.2, 1.235, 14.748], [10.046, 1.99, 11.361], [7.204, 0.456, 21.177], [6.237, 3.255, 17.881], [0.122, 6.396, 24.699], [0.117, 8.838, 24.76], [8.872, 2.45, 24.338], [1.868, 6.445, 22.74], [3.618, 6.395, 24.697], [1.869, 1.197, 22.756], [1.868, 7.691, 24.329], [2.068, 1.775, 17.392], [8.958, 6.195, 16.07], [8.868, 9.17, 22.947], [5.286, 2.491, 19.724], [5.371, 2.45, 24.338], [7.992, 2.79, 18.999], [5.382, 0.721, 20.468], [8.382, 5.912, 18.652], [1.665, 1.198, 20.661], [5.366, 6.449, 22.739], [2.232, 2.593, 19.283], [0.121, 5.032, 23.222], [1.869, 3.915, 22.941], [7.12, 8.838, 24.762], [0.12, 3.594, 24.757], [7.17, 5.189, 21.164], [8.869, 7.693, 24.33], [0.073, 2.436, 20.936], [9.014, 8.314, 19.933], [0.027, 1.974, 17.197], [5.929, 10.117, 18.86], [7.112, 1.855, 16.702], [8.691, 6.409, 20.558], [3.619, 10.284, 23.238], [3.601, 4.95, 21.105], [8.872, 6.445, 22.743], [8.77, 1.281, 17.665], [7.12, 10.286, 23.24], [5.371, 3.92, 22.943], [7.12, 1.152, 24.715], [1.87, 2.447, 24.338], [0.119, 10.284, 23.239], [8.873, 3.916, 22.939], [7.123, 5.032, 23.22], [0.123, 1.15, 24.715], [3.617, 8.836, 24.758], [7.372, 8.772, 18.692], [3.62, 1.15, 24.714], [2.788, 0.397, 16.034], [0.053, 5.656, 20.926], [6.708, 7.641, 20.211], [3.521, 0.25, 21.049], [5.37, 9.174, 22.951], [7.123, 3.594, 24.753], [5.37, 1.201, 22.756], [5.368, 7.692, 24.329], [1.583, 0.22, 18.694], [5.354, 6.285, 20.617], [5.369, 5.068, 18.994], [3.619, 5.031, 23.222], [1.868, 9.17, 22.947], [9.2, 0.626, 19.518], [8.87, 1.196, 22.757], [4.128, 3.042, 17.436], [7.118, 6.397, 24.693], [1.171, 7.859, 19.211], [0.011, 9.442, 19.258], [0.43, 10.154, 21.09], [2.386, 5.436, 18.8], [3.619, 3.593, 24.754], [8.703, 1.985, 20.8], [2.005, 6.526, 20.428], [3.668, 4.018, 19.25], [4.25, 4.31, 14.737], [10.161, 4.07, 14.456], [3.655, 8.662, 17.862], [0.036, 4.584, 18.02], [0.306, 8.023, 15.493], [9.003, 9.702, 17.572], [9.543, 6.85, 10.979], [1.877, 4.441, 10.646], [3.766, 7.479, 20.412], [6.975, 0.052, 13.911], [7.799, 6.459, 13.346], [6.881, 7.511, 17.255]]}, "run_times": ["melt and quench of 2 cells with the learned potential PET-MAD, 64 runs (156 atoms): 2,021 to 5,232 s each on 4 vCPUs (AMD EPYC, Intel Xeon).", "r²SCAN relaxation, 121 runs (156 atoms): 140 to 1,164 s each on 16 vCPUs (AMD EPYC, Intel Xeon).", "HSE06 single point, 4 runs (156 atoms): 389 to 1,005 s each on 16 vCPUs (AMD EPYC, Intel Xeon)."]}